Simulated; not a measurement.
{"conductor": "NiAl (CsCl type)", "space_group": "Pm-3m (221)", "shape": "a free-standing wire along [111]", "atoms_in_the_bare_cut's_repeat": "Al7Ni7", "nominal_diameter_nm_at_r²SCAN's_lattice": 0.65, "series": ["The wires of NiAl (CsCl type) along [111]"], "about": "The ballistic conductance counts the channels that are open along the current, with the atoms at rest. It's the most that this perfect periodic structure could pass, with ideal contacts, and isn't a resistivity: a real line conducts far less once it's longer than a mean free path, and roughness can scatter its surface's states most.", "method": "Plane-wave PAW DFT in VASP, in r²SCAN, PBEsol and RPBE, at 450 eV, with the datasets Al and Ni, about 11 Å of vacuum and no dipole correction. The structure is r²SCAN's, and in PBEsol and RPBE it's scaled evenly to that method's own bulk volume, without being relaxed again. The self-consistent run, which gives the work function, has a Gaussian smearing of 0.06 eV, and k-points that span 60 Å or more. In its fixed potential we took the bands and their slopes at 39 k-points in r²SCAN, on a mesh that is 3 times as fine near the Fermi level. Our own script then continued each level linearly across its cell of that mesh, found the chemical potential at 300 K, and averaged the number of open channels over the electrons' energies. The bulk's values are calculated likewise, along the same direction. The nominal diameter and cross-section are those of a cylinder that holds the conductor's atoms at the bulk's mean volume for an atom. The excess energy is at 0 K, over as much of the bulk crystal as its atoms make. 1 fΩ m² is 10⁻¹⁵ Ω m², and one quantum is 77.5 µS.", "structure_found_by": "Of the round cuts of about this diameter through the crystal, we took the one that breaks the fewest bonds for its girth and keeps near the formula, by a count of bonds and not by DFT. It keeps r²SCAN's bulk lattice along its axis, in the shortest repeat. PBEsol relaxed all its atoms, both as cut and from a shaken start with no symmetry. The shaken one ended no lower, to within 6 meV, so r²SCAN then relaxed the other. Longer repeats and other packings weren't searched, so it needn't be the lowest form, and a real wire might reconstruct or break up. r²SCAN's relaxation has 0.1 eV of smearing, and k-points that span 40 Å or more. With those it also tried a start with parallel moments and one with mixed signs. No moment of 0.1 μB stayed that lowers the cell by 3 meV, so the final runs start with no spin. r²SCAN was also searched again with its final run's settings, from parallel and mixed moments, and the lowest settled state is taken if it's over 3 meV lower, in that method alone and with no further relaxation.", "tests": "Our sums gave free electrons' exact conductance within 1% in one, two and three dimensions, but they can miscount at a node or a small gap, usually upwards, unless the mesh there is very fine. Several metals' bulk conductances are within about 1% of those that a second code, our DFT code, gave by another method, and CoSi's and CuAl2's within 3%. A finer mesh moved most tested bulks' by at most about 1%. In six wires, of Cu, Ru, Mo, NiAl, CoSi and NbAs, a cutoff of 600 eV, 5 Å more vacuum or denser k-points in the self-consistent run moved r²SCAN's conductance by at most 1.3%, its excess energy by 0.2% and its work function by 0.09 eV (2%). Two other settings matter more. ", "lab_check": "The conductance hasn't been checked against measurements. The work functions missed our check, on 24 clean faces of ten elements, in films of 1.5 nm or more, against Derry, Kern and Worth's recommended values (as arXiv:1902.07811 quotes them). On average r²SCAN's were 0.28 eV (5.9%) off, PBEsol's 0.20 eV (4.2%) and RPBE's 0.41 eV (8.7%), mostly too low, where our mark was 5%. Their changes between faces were 38 to 43% off, against a mark of 35%, though about 89% had the right sign.", "results": {"r²SCAN": {"ballistic_conductance_along": {"[111]": {"in_quanta_of_2e2_over_h": 4.77, "per_area_of_the_cross_section_per_fOhm_m2": 1.12, "the_bulk's_per_fOhm_m2": 1.08, "over_the_bulk's": 1.03, "quanta_with_the_chemical_potential_shifted_by_eV": {"-0.2": 4.88, "-0.1": 4.98, "+0.1": 5.77, "+0.2": 6.87}, "conductivity_over_the_bulk's_if_all_states_had_one_lifetime": 0.889}}, "density_of_states_at_the_chemical_potential_per_eV_and_atom_of_the_conductor": 0.509, "the_bulk's_density_of_states": 0.391, "work_function_eV": 4.44, "excess_energy_eV_per_atom": 1.0, "excess_energy_per_nominal_surface_J_m2": 2.22}, "PBEsol": {"lengths_scaled_by": 1.0003, "ballistic_conductance_along": {"[111]": {"in_quanta_of_2e2_over_h": 4.89, "per_area_of_the_cross_section_per_fOhm_m2": 1.14, "the_bulk's_per_fOhm_m2": 1.08, "over_the_bulk's": 1.06, "quanta_with_the_chemical_potential_shifted_by_eV": {"-0.2": 4.99, "-0.1": 4.99, "+0.1": 6.04, "+0.2": 7.34}, "conductivity_over_the_bulk's_if_all_states_had_one_lifetime": 0.877}}, "density_of_states_at_the_chemical_potential_per_eV_and_atom_of_the_conductor": 0.536, "the_bulk's_density_of_states": 0.401, "work_function_eV": 4.43, "excess_energy_eV_per_atom": 1.009, "excess_energy_per_nominal_surface_J_m2": 2.24}, "RPBE": {"lengths_scaled_by": 1.0186, "ballistic_conductance_along": {"[111]": {"in_quanta_of_2e2_over_h": 4.77, "per_area_of_the_cross_section_per_fOhm_m2": 1.08, "the_bulk's_per_fOhm_m2": 1.05, "over_the_bulk's": 1.03, "quanta_with_the_chemical_potential_shifted_by_eV": {"-0.2": 4.99, "-0.1": 4.98, "+0.1": 5.91, "+0.2": 7.57}, "conductivity_over_the_bulk's_if_all_states_had_one_lifetime": 0.825}}, "density_of_states_at_the_chemical_potential_per_eV_and_atom_of_the_conductor": 0.54, "the_bulk's_density_of_states": 0.425, "work_function_eV": 4.27, "excess_energy_eV_per_atom": 0.833, "excess_energy_per_nominal_surface_J_m2": 1.78}}, "agreement_on_the_conductance_per_area": {"[111]": {"range_across_methods_as_percent_of_their_mean": 6, "it_is": "within 3% of the bulk's in at least one method"}}, "inside_the_wire": {"about": "In r²SCAN. The shares of the conductance along [111] weigh each state by its projections on the atoms' spheres, which favour d orbitals.", "a_bond_joins_atoms_of_the_ideal_cut_within_A": 2.97, "percent_of_the_bulk's_bonds_lost": 37, "mean_change_in_a_bond's_length_percent": -2.4, "widest_distance_across_between_nuclei_A": 4.6, "percent_of_atoms_that_lost_a_bond": 86, "percent_of_the_conductance_on_those": 90}, "structure_in_r²SCAN": {"repeat_A": [[4.9564, 0.0, 0.0]], "currents'_directions": {"[111]": [1.0, 0.0, 0.0]}, "atoms_A": [["Ni", 0.0, 3.925, 6.798], ["Al", 2.478, 3.925, 6.798], ["Ni", 3.272, 5.012, 8.681], ["Ni", 1.685, 6.098, 6.798], ["Ni", 1.685, 2.838, 8.68], ["Ni", 3.272, 5.012, 4.916], ["Ni", 3.272, 1.752, 6.798], ["Ni", 1.685, 2.838, 4.916], ["Al", 0.821, 5.08, 8.798], ["Al", 4.135, 6.235, 6.798], ["Al", 4.135, 2.77, 8.798], ["Al", 0.821, 5.08, 4.798], ["Al", 0.821, 1.615, 6.798], ["Al", 4.136, 2.77, 4.798]]}, "run_times": ["r²SCAN relaxation of a bulk crystal, in VASP, 2 runs (2 atoms): 11 to 27 s each on 16 vCPUs (AMD EPYC).", "r²SCAN bands of a bulk crystal, in VASP (2 atoms): 209 s on 16 vCPUs (AMD EPYC).", "PBEsol relaxation of a bulk crystal, in VASP, 2 runs (2 atoms): 7 to 8 s each on 16 vCPUs (AMD EPYC).", "PBEsol bands of a bulk crystal, in VASP (2 atoms): 84 s on 16 vCPUs (AMD EPYC).", "RPBE relaxation of a bulk crystal, in VASP, 2 runs (2 atoms): 8 to 10 s each on 16 vCPUs (AMD EPYC).", "RPBE bands of a bulk crystal, in VASP (2 atoms): 85 s on 16 vCPUs (AMD EPYC).", "PBEsol relaxation of a wire, in VASP, 2 runs (14 atoms): 55 to 125 s each on 32 vCPUs (AMD EPYC).", "r²SCAN relaxation of a wire, in VASP (14 atoms): 78 s on 32 vCPUs (AMD EPYC).", "r²SCAN single point of a wire, in VASP, 4 runs (14 atoms): 121 to 548 s each on 32 vCPUs (AMD EPYC).", "r²SCAN bands of a wire, in VASP (14 atoms): 457 s on 32 vCPUs (AMD EPYC).", "r²SCAN single point of a bulk crystal, in VASP (2 atoms): 45 s on 16 vCPUs (AMD EPYC).", "PBEsol bands of a wire, in VASP (14 atoms): 180 s on 32 vCPUs (Intel Xeon).", "PBEsol single point of a bulk crystal, in VASP (2 atoms): 23 s on 16 vCPUs (Intel Xeon).", "RPBE bands of a wire, in VASP (14 atoms): 259 s on 32 vCPUs (AMD EPYC).", "RPBE single point of a bulk crystal, in VASP (2 atoms): 45 s on 16 vCPUs (AMD EPYC)."]}